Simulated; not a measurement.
{"formula": "Na2CeS3", "space_group": "C2/m", "property": "relaxed structure and formation energy", "method": {"name": "r²SCAN", "program": "dft", "known_error": "On compounds other than oxides and halides in our tests, it missed measured formation enthalpies by 0.06 eV per atom and volumes by 1.6% on average. Its competing phases and elements may have used any of our builds. Put on one zero, their energies agreed within 0.13 meV per atom in nine of ten, but about one magnetic run in fifty ended in another state."}, "notes": ["A learned potential took the relaxation's first steps, and DFT finished it. No distortion of lower symmetry was looked for, except any that an order of spins or orbitals brings, so the crystal may be unstable against one.", "The hull is built from a list of measured and predicted phases of these elements, in the same method. Most of those were relaxed by a learned potential and then loosely by DFT, which in a few left the potential's cell as it was.", "A label such as Na1 counts that element's sites, in the structure's order.", "The formation energy is relative to bcc Na, fcc Ce and orthorhombic S₈.", "Our list of phases has no other structure of this formula, so none was compared.", "r²SCAN leaves the 4f electron of trivalent Ce at the Fermi level, which can make an insulator a metal. A partly filled 4f shell has several states in r²SCAN, and a calculation can end in one that is up to 0.1 eV per atom above the lowest.", "The gap in r²SCAN is typically 20 to 30% too narrow, by our tests."], "caution": "Some of these results are doubtful; see the notes after them.", "structure": {"cell": {"a": 7.043, "b": 12.189, "c": 6.96, "beta": 109.84}, "sites": [["Na", "2a", 0, 0, 0], ["Na", "2d", 0, 0.5, 0.5], ["Na", "4g", 0, 0.3399, 0], ["Ce", "4h", 0, 0.1673, 0.5], ["S", "4i", 0.2239, 0, 0.7322], ["S", "8j", 0.2454, 0.1772, 0.2699]], "relaxed_in": "r²SCAN", "before_relaxation": {"source": "a calculated one, made by putting other elements into a structure from the Materials Project or the Crystallography Open Database and relaxing it with the learned potential PET-OMat", "space_group": "C2/m", "cell": {"a": 7.072, "b": 12.238, "c": 7.049, "beta": 109.7}, "sites": [["Na", "2a", 0, 0, 0], ["Na", "2d", 0, 0.5, 0.5], ["Na", "4g", 0, 0.3383, 0], ["Ce", "4h", 0, 0.1672, 0.5], ["S", "4i", 0.2216, 0, 0.7311], ["S", "8j", 0.2459, 0.1777, 0.2725]]}}, "values": {"formation_energy_eV_per_atom": -1.796, "energy_above_hull_meV_per_atom": 0, "cohesive_energy_eV_per_atom": 4.29, "band_gap_eV": 1.52, "gap_is_direct": false, "least_direct_gap_eV": 1.54, "density_g_per_cm3": 3.34, "volume_Å3_per_atom": 23.42, "magnetic_order": "none", "dimensions_of_bonding": 3, "is_polar": false, "nearest_neighbours_Å": {"Ce–S": 2.73, "Na–S": 2.82}, "neighbours": {"Na1": "6 S (2 at 2.82 and 4 at 3.00 Å) [NaS₆ octahedron, angles 85 to 95°]", "Na2": "6 S at 2.92 Å [NaS₆ octahedron, angles 84 to 96°]", "Na3": "6 S (2 at 2.87, 2 at 2.93 and 2 at 3.01 Å) [NaS₆ octahedron, angles 84 to 97°]", "Ce": "6 S (4 at 2.73 and 2 at 2.74 Å) [CeS₆ octahedron, angles 84 to 93°]", "S1": "2 Ce at 2.74 Å and 4 Na (1 at 2.82, 1 at 2.92 and 2 at 2.93 Å)", "S2": "2 Ce at 2.73 Å and 4 Na at 2.87 to 3.01 Å"}, "shortest_distances_of_other_pairs_Å": {"Na–Na": 3.9}, "lowest_mixture_of_other_formulas": [{"formula": "Na5Ce3S8", "space_group": "R-3m", "share_of_atoms": 0.889, "formation_energy_eV_per_atom": -1.857, "structure_is_from": "Alexandria"}, {"formula": "Na2S2", "space_group": "P6_3/mmc", "share_of_atoms": 0.111, "formation_energy_eV_per_atom": -1.007, "structure_is_from": "the Materials Project"}], "energy_above_that_mixture_meV_per_atom": -34}, "notes_on_the_results": {"notes": ["Through their 6 S, Na1 and Na3 each share edges with 8 Na and 4 Ce, and corners with 2 Na (Na–S–Na 173°) and 4 Ce. Through its 6 S, Na2 shares edges with 6 Na and 6 Ce, and corners with 6 Na (Na–S–Na 173°). Through its 6 S, Ce shares edges with 9 Na and 3 Ce, and corners with 6 Na.", "The relaxed crystal is itself among the listed phases, one built by analogy with a form of Na₂US₃.", "No moments survive from a start with parallel spins.", "The band gap is indirect, from a point near k = (0.3, 0.41, −0.24) to the zone-boundary point k = (0, 0, 0.5). The least direct gap lies at a point near k = (0.23, 0.39, −0.18). Here k is in the reciprocal axes of the conventional cell.", "Its Ce comes out tetravalent, with no moment, which is doubtful in a compound without N, O, F or Cl: in our tests Ce was trivalent in all 30 such compounds that had a gap and a measured structure, though most of their formulas ask for that. So the real crystal, if it exists, may have moments on Ce, and then a narrower gap or none, whatever the method's usual error."]}, "run_times": {"relaxation_and_ground_state": ["The learned potential PET-MAD, first guess at the structure, which DFT may not use (12 atoms): 12 s on 4 vCPUs (Intel Xeon).", "r²SCAN single point, 2 runs (12 atoms): 10 s (36 k-points, spin-polarised) and 10 s (135 k-points) on 4 vCPUs (AMD EPYC).", "r²SCAN relaxation (12 atoms, 36 k-points, 5 steps): 8 s on 4 vCPUs (AMD EPYC).", "r²SCAN single point with band energies (12 atoms, 36 k-points, bands at 66 k-points): 7 s on 16 vCPUs (Intel Xeon).", "r²SCAN single point with band energies, 2 runs (12 atoms, 36 k-points): 8 s (bands at 30 k-points) and 23 s (bands at 21 k-points) on 4 vCPUs.", "Together these used 6.6 vCPU-minutes."]}}